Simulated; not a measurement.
{"formula": "WO3", "space_group": "P6_3cm", "property": "orbital make-up of the electronic states", "method": {"name": "r²SCAN, with Löwdin's projections of the states", "program": "our DFT code", "known_error": "In our tests on 61 crystals, our DFT code and VASP agreed within 0.05 eV on a centre and 1 point on a share nine times in ten, but another choice of orbitals often changes a share by 10 to 60% of itself, and typically moves a centre by 0.1 eV, or by 0.3 for an early metal's d and 0.7 for a metal's p."}, "notes": ["Our DFT code projects the states on free atoms' orbitals, made orthogonal by Löwdin's method, and our own script averages over energy, so counts and shares are approximate.", "A shell's centre is the mean energy of the middle 80% of its filled states, over all its element's atoms, and its marks are the means around their 10% and 90% points. Its count includes its share of the bonds, so a formally empty shell has one too.", "What a shell has below the lowest energy that is counted, as in the 2s bands of N, O and F, is left out, so its count can be short.", "Energies are from the valence-band top, and states are counted down to −12 eV. A shell may have gaps between its marks, so its centre is a mean and needn't be a level. Weight in a distant band can pull a mark far out, and the centre too.", "The shares of the highest filled and the lowest empty state are means over any states that are degenerate with them. Those within 0.3 eV can differ, since a flatter band nearby can outweigh that state.", "The rest of the states lies in shells that aren't named, such as most elements' outer s, or in no orbital, as between the atoms. Most metals' empty p shells aren't projected on, so their neighbours' counts and shares take in part of that weight.", "These states are calculated without spin–orbit coupling, which would split W 5d.", "The remaining notes are on the crystal's structure and ground state.", "The gap in r²SCAN is typically 20 to 30% too narrow, by our tests.", "With spin–orbit coupling a gap in r²SCAN is usually too narrow, so it needn't be nearer the real one than the gap without."], "caution": "The crystal's structure or ground state is in some doubt; see the notes after the results.", "values": {"filled_shells": {"W 5d": {"electrons_per_atom": 3.0, "centre_eV": -4.39, "lower_mark_eV": -6.4, "upper_mark_eV": -2.5}, "O 2p": {"electrons_per_atom": 4.8, "centre_eV": -2.74, "lower_mark_eV": -5.7, "upper_mark_eV": -0.7}}, "shares_within_0.3_eV_of_the_valence_band_top_percent": {"O 2p": 99, "the rest": 1}, "shares_within_0.3_eV_of_the_conduction_band_bottom_percent": {"W 5d": 76, "O 2p": 22, "the rest": 3}, "shares_of_the_highest_filled_state_percent": {"O 2p": 99, "the rest": 1}, "shares_of_the_lowest_empty_state_percent": {"W 5d": 77, "O 2p": 20, "the rest": 2}}, "structure": {"cell": {"a": 7.385, "c": 7.674}, "sites": [["W", "6c", 0.471, 0, 0], ["O", "6c", 0.4969, 0, 0.2303], ["O", "12d", 0.2086, 0.4253, 0.4775]], "relaxed_in": "r²SCAN", "starting_structure": "a calculated one from the Materials Project"}, "ground_state": {"method": "r²SCAN", "program": "our DFT code", "energy_above_hull_meV_per_atom": 11, "magnetic_order": "none"}, "notes_on_the_results": {"notes": ["The remaining notes are on the crystal's structure and ground state.", "The crystal lies 11 meV per atom above another structure of this formula, a measured one (COD 2106293) in space group P-1."]}, "run_times": {"this_property": ["Our DFT code, r²SCAN single point with density of states (24 atoms, 4×4×4 k-mesh, 648-point k-mesh for the density of states): 34 s on 16 vCPUs (AMD EPYC)."]}}